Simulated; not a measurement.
{"film": "amorphous WO₃", "guest": "Au", "method": "Plane-wave PAW DFT in our DFT code, at Γ, in fixed periodic cells with one added atom of the guest. Many starts were proposed by a learned potential, and r²SCAN found every structure here, with a cutoff of 330 eV, coarse grids and a held total spin. Energies are single points at those structures, with a free spin and the program's search for lower electronic states, in r²SCAN, r²SCAN+rVV10 and PBEsol at 570 eV, and in HSE06 and DD-PBE0 at 510 eV. (The cutoffs are smooth, and the program's warnings quote their upper ends, 10% higher.) Another method may prefer another site, spin or path than r²SCAN's. DD-PBE0 is PBE0 with 1/ε∞ of exact exchange, here 0.29. A full shell with a wide gap was tested for a magnetic state only in r²SCAN. There is no spin–orbit coupling, and no thermal or zero-point term. A cell's highest filled and lowest empty Kohn–Sham levels are given where they lie at the guest, shifted for its images, which can put them outside the gap.", "cells": "The film is modelled by 6 periodic cells, with no surface, which were chosen from 7 for a low energy and a wide gap. First the learned potential PET-MAD-S 1.6 quenched them from the melt at a median rate of about 70 K/ps, with springs to keep hot anions from pairing. r²SCAN, in an earlier build of our DFT code, then aged each by keeping whichever of over 100 local disturbances lowered it, and r²SCAN+rVV10 relaxed it to zero stress. The cells that are wide enough to use are open ones, with large voids and many terminal O. This record uses 2 of them.", "check_against_measurements": "We found no measured energy of solution or charge level to check these against. Ten ions' bonds in silica, two silicate glasses and As₂Se₃ were a mean of 3.7% from those in X-ray absorption, and mostly too long, which missed our mark of 3%. The measured ions have compensating charges nearby, which these lack, and six are in a glass of another composition.", "known_errors": "Cells scatter by a median 0.14 eV, and in 10 trials another seed's first search moved the stablest energy by a mean of 0.15 eV (each about 6% of a typical one), and at worst by 0.65 eV. In cells four times as large, 9 energies at charge +1 moved by a mean of 0.02 eV (about 1%), 16 at +2 by 0.10 eV (2%), and 10 at higher charges by 0.25 eV (5%), and at worst by 0.53 eV. About a tenth of charged sites have a potential that is centred away from the guest, and can be further off. VASP's r²SCAN, at the same structures, differed from 21 energies of solution by a mean of 0.04 eV (1.5%). A search twice as hard found a site over 0.1 eV lower for 16 of 81 charges, and ended that much higher for 3. Real films have rarer and deeper sites, and other defects, than a few small cells do, and their density may differ.", "film_alone": {"atoms_in_a_cell": {"O": 81, "W": 27}, "density_g_per_cm3": 5.0, "gap_at_Γ_eV": {"r²SCAN": 2.71, "r²SCAN+rVV10": 2.71, "PBEsol": 2.35, "HSE06": 3.7, "DD-PBE0": 4.81}}, "definitions": "An energy of solution is that of moving one atom from its own crystal (fcc Au, relaxed in each semilocal method on a dense mesh), or from the vacuum, to the lowest site found in a cell. Any electrons go to or from the middle of that method's gap. A real contact sets another Fermi level, and each eV higher adds the charge × 1 eV, so a negative energy needn't mean that the metal dissolves. A charge is the whole cell's, and needn't be the guest's oxidation state. Its images are corrected by Kumagai and Oba's scheme. Charges from −1 to +3 were tried. A learned potential relaxed over 100 starts in a cell, in its voids and its bonds, and at each charge r²SCAN relaxed the lowest few and some others. In cell 1 r²SCAN also started from low sites found there for In, Cu, Ir and Fe. In cell 2 r²SCAN also started from low sites found there for Ir, Zn and Cu. The guest replaces no atom, so a slow reaction with the film could end lower. A charge has values only if r²SCAN leaves no loose electron, hole or spin in the film in at least half of the cells, though the film's own bonds may take up or give a pair of electrons. A level under 0 or over the gap lies in a band. Two of the film's atoms count as bonded up to 0.33 Å over their covalent radii's sum, unless both are Si, Ge, B or P and they share two or more N, O or C neighbours. A bond is listed as broken or made only if their distance also changes by over 0.5 Å, and a metal's contacts with metals, Si or Ge aren't listed.", "stablest_charge_at_mid-gap": {"r²SCAN": "+2", "r²SCAN+rVV10": "+3", "PBEsol": "+3", "HSE06": "+2", "DD-PBE0": "+2"}, "its_mean_energy_of_solution_eV": {"from_its_crystal": {"r²SCAN": -0.38, "r²SCAN+rVV10": -0.09, "PBEsol": 0.01}, "from_the_free_atom": {"r²SCAN": -3.81, "r²SCAN+rVV10": -3.91, "PBEsol": -3.72, "HSE06": -4.0, "DD-PBE0": -4.09}}, "references'_moments_μB": {"the_free_atom": 1.0}, "mean_charge_levels_over_the_valence_edge_eV": {"r²SCAN": {"+3/+2": 1.2, "+2/+1": 1.63}, "r²SCAN+rVV10": {"+3/+2": 1.37, "+2/+1": 1.55}, "PBEsol": {"+3/+2": 1.2, "+2/+1": 1.36}, "HSE06": {"+3/+2": 1.57, "+2/+1": 2.34}, "DD-PBE0": {"+3/+2": 2.17, "+2/+1": 2.94}}, "methods_agree_on": {"the_stablest_charge": false, "the_sign_from_its_crystal": false, "the_sign_from_the_free_atom": true}, "by_charge": {"+1": {"mean_from_its_crystal_eV": {"r²SCAN": -0.11, "r²SCAN+rVV10": 0.12, "PBEsol": 0.22}, "mean_from_the_free_atom_eV": {"r²SCAN": -3.54, "r²SCAN+rVV10": -3.7, "PBEsol": -3.51, "HSE06": -3.51, "DD-PBE0": -3.56}, "r²SCAN_lowest_sites": {"cell 1": {"from_its_crystal_eV": -0.16, "charge_correction_in_that_eV": 0.11, "film's_bonds_changed": {"broken": {"W–O": 11}, "made": {"W–O": 9}}, "neighbours_Å": "O 2.00, O 2.00", "guest's_Bader_charge_e": 0.68, "cell's_moment_μB": 0, "highest_filled_level": {"over_the_film's_valence_edge_eV": 1.23, "share_on_the_guest": 0.69}, "atoms_within_3.6_Å_of_the_guest_xyz": "O 0.67 1.89 -0.04; O -0.33 -1.98 0.06; O -0.48 -0.39 -2.61; O 1.47 -0.84 2.18; O 2.53 -1.07 -1.44; W 2.33 2.10 -0.62; O 3.14 1.22 0.86"}, "cell 2": {"from_its_crystal_eV": -0.06, "charge_correction_in_that_eV": 0.05, "film's_bonds_changed": {"broken": {"W–O": 1}}, "neighbours_Å": "O 1.97, O 1.99", "guest's_Bader_charge_e": 0.67, "cell's_moment_μB": 0, "highest_filled_level": {"over_the_film's_valence_edge_eV": 0.84, "share_on_the_guest": 0.75}, "atoms_within_3.6_Å_of_the_guest_xyz": "O 1.32 0.53 -1.36; O -1.35 -0.51 1.37; O -2.35 -1.06 -1.10; O -2.28 1.67 -0.98; W 1.92 0.16 -2.99; W -1.63 -0.93 3.04"}}}, "+2": {"mean_from_its_crystal_eV": {"r²SCAN": -0.38, "r²SCAN+rVV10": -0.07, "PBEsol": 0.04}, "mean_from_the_free_atom_eV": {"r²SCAN": -3.81, "r²SCAN+rVV10": -3.89, "PBEsol": -3.7, "HSE06": -4.0, "DD-PBE0": -4.09}, "r²SCAN_lowest_sites": {"cell 1": {"from_its_crystal_eV": -0.18, "charge_correction_in_that_eV": 0.31, "film's_bonds_changed": {"broken": {"W–O": 11}, "made": {"W–O": 10}}, "neighbours_Å": "O 2.03, O 2.05, O 2.10, O 2.17", "guest's_Bader_charge_e": 1.18, "cell's_moment_μB": 1.0, "guest's_Hirshfeld_moment_μB": 0.5, "highest_filled_level": {"over_the_film's_valence_edge_eV": 1.08, "share_on_the_guest": 0.4}, "lowest_empty_level": {"over_the_film's_valence_edge_eV": 2.01, "share_on_the_guest": 0.41}, "atoms_within_3.6_Å_of_the_guest_xyz": "O -0.67 -1.91 0.07; O 0.76 1.90 0.14; O 1.04 -0.53 1.75; O -0.70 0.10 -2.05; O 2.43 -0.77 -1.10; W 2.48 2.22 -0.21; W -0.10 -3.48 0.63; O 3.07 1.20 1.36"}, "cell 2": {"from_its_crystal_eV": -0.59, "charge_correction_in_that_eV": 0.37, "film's_bonds_changed": {"broken": {"W–O": 10}, "made": {"W–O": 6}}, "neighbours_Å": "O 1.95, O 1.99, O 2.11", "guest's_Bader_charge_e": 1.11, "cell's_moment_μB": 1.0, "guest's_Hirshfeld_moment_μB": 0.62, "highest_filled_level": {"over_the_film's_valence_edge_eV": 0.35, "share_on_the_guest": 0.5}, "lowest_empty_level": {"over_the_film's_valence_edge_eV": 1.68, "share_on_the_guest": 0.57}, "atoms_within_3.6_Å_of_the_guest_xyz": "O 0.59 1.81 0.42; O -0.52 -1.85 -0.52; O -1.33 0.04 1.64; O -2.67 0.27 -1.77; O 3.23 0.47 -0.38; W -0.99 -3.35 0.30"}}}, "+3": {"mean_from_its_crystal_eV": {"r²SCAN": -0.22, "r²SCAN+rVV10": -0.09, "PBEsol": 0.01}, "mean_from_the_free_atom_eV": {"r²SCAN": -3.65, "r²SCAN+rVV10": -3.91, "PBEsol": -3.72, "HSE06": -3.71, "DD-PBE0": -3.86}, "r²SCAN_lowest_sites": {"cell 1": {"from_its_crystal_eV": -0.38, "charge_correction_in_that_eV": 0.54, "film's_bonds_changed": {"broken": {"W–O": 11}, "made": {"W–O": 10}}, "neighbours_Å": "O 1.94, O 1.95, O 1.97, O 2.00", "guest's_Bader_charge_e": 1.45, "cell's_moment_μB": 0, "lowest_empty_level": {"over_the_film's_valence_edge_eV": 1.7, "share_on_the_guest": 0.3}, "atoms_within_3.6_Å_of_the_guest_xyz": "O -0.70 -1.81 0.02; O 0.94 -0.42 1.66; O 0.71 1.83 0.12; O -0.77 0.25 -1.83; O 2.38 -0.58 -1.09; W 2.44 2.22 -0.25; W -0.19 -3.44 0.58; O 1.68 -3.01 0.59; O 3.02 1.22 1.35; W 2.57 -0.15 2.48"}, "cell 2": {"from_its_crystal_eV": -0.07, "charge_correction_in_that_eV": 0.53, "film's_bonds_changed": {"broken": {"W–O": 2}, "made": {"W–O": 1}}, "neighbours_Å": "O 1.96, O 1.96, O 1.97, O 1.97", "guest's_Bader_charge_e": 1.45, "cell's_moment_μB": 0, "lowest_empty_level": {"over_the_film's_valence_edge_eV": 1.6, "share_on_the_guest": 0.35}, "atoms_within_3.6_Å_of_the_guest_xyz": "O -1.61 0.22 1.09; O 1.59 -0.19 -1.13; O -0.94 -0.85 -1.51; O 0.99 0.76 1.53; O 0.01 -2.08 2.14; O 1.79 -2.71 -0.38; W 3.08 -1.20 -0.98; W -2.20 0.95 2.66; W -2.45 -1.67 -2.02"}}}}, "charges_with_no_value": {"−1": "In r²SCAN an electron lies in the film, away from the guest, in most or all of the cells.", "0": "In r²SCAN an electron lies in the film, away from the guest, in most or all of the cells."}, "doubts": ["Some of these results are doubtful; see the notes after them."], "notes_on_the_results": {"doubts": ["At charge +1 in cell 1, the film ends 0.50 eV lower in r²SCAN once the guest is taken out again, and that gain isn't counted.", "At charge +1 in cell 2, a site that was lower only by the film's own settling was passed over.", "At charge +2 in cell 1, the film ends 0.50 eV lower in r²SCAN once the guest is taken out again, and that gain isn't counted.", "At charge +3 in cell 1, the film ends 0.50 eV lower in r²SCAN once the guest is taken out again, and that gain isn't counted."]}, "run_times": ["the guest's starting places, by geometry alone, 2 runs: 5 to 7 s each on 4 vCPUs (AMD EPYC 9755).", "relaxations with a learned potential, and not DFT, 20 runs (109 atoms): 4 to 19 s each on one shared H100.", "relaxations at each charge, in r²SCAN at the searches' cutoff, in our DFT code, 2 runs (109 atoms): 159 to 220 s each on one H100.", "relaxations at each charge, in r²SCAN at the searches' cutoff, in our DFT code, 8 runs (109 atoms): 661 to 1,615 s each on 4 vCPUs (AMD EPYC 9755).", "relaxations of the film with the guest taken out, in r²SCAN at the searches' cutoff, in our DFT code, 9 runs (108 atoms): 123 to 898 s each on 4 vCPUs (AMD EPYC 9755).", "single points in r²SCAN, with the search for lower states, in our DFT code, 8 runs (108 atoms): 110 to 373 s each on 8 vCPUs (AMD EPYC 9755).", "single points in r²SCAN, then r²SCAN+rVV10, then PBEsol, with the search for lower states, in our DFT code, 8 runs (108 to 109 atoms): 149 to 443 s each on 8 vCPUs (AMD EPYC, AMD EPYC 9755).", "single points in HSE06, then DD-PBE0, with the search for lower states, in our DFT code, 2 runs (108 atoms): 16 to 29 s each on one H200.", "single points in HSE06, then DD-PBE0, with the search for lower states, in our DFT code, 6 runs (109 atoms): 22 to 55 s each on one H100.", "the free atom in r²SCAN, in our DFT code (1 atoms): 26 s on 8 vCPUs (AMD EPYC).", "the free atom in r²SCAN+rVV10, in our DFT code (1 atoms): 33 s on 8 vCPUs (AMD EPYC).", "the free atom in PBEsol, in our DFT code (1 atoms): 16 s on 8 vCPUs (AMD EPYC).", "the free atom in HSE06, in our DFT code (1 atoms): 22 s on 8 vCPUs (AMD EPYC).", "the free atom in DD-PBE0, in our DFT code (1 atoms): 32 s on 8 vCPUs (AMD EPYC 9755).", "the guest's own crystal, relaxed in r²SCAN, in our DFT code (1 atoms): 10 s on 8 vCPUs (AMD EPYC).", "the guest's own crystal, relaxed in r²SCAN+rVV10, in our DFT code (1 atoms): 11 s on 8 vCPUs (AMD EPYC).", "the guest's own crystal, relaxed in PBEsol, in our DFT code (1 atoms): 8 s on 8 vCPUs (AMD EPYC)."]}